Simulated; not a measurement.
{"formula": "Gd2Mo3O12", "space_group": "P-42_1m", "property": "a calculation that gave no result", "of": {"calculation": "a search for hops in a learned potential", "settings": {"ion": "O", "by": "interstitial"}}, "method": {"name": "a search for hops in a learned potential, for the crystal as relaxed in r²SCAN", "program": "UPET 0.3.1, and the DFT code"}, "notes": ["The remaining notes are on the crystal's structure and ground state.", "A real form can lie above another if it is made at high pressure or temperature. DFT can also misrank two forms, as r²SCAN puts rutile above anatase, and hcp Co above bcc.", "In a wide-gap oxide of Ti, V, Nb, Ta, Mo or W, the gap in r²SCAN is typically 0 to 15% below the measured edge of absorption, by our tests.", "r²SCAN can choose the wrong magnetic order, or give one to a crystal that really has none."], "caution": "The crystal's structure or ground state is in some doubt; see the notes after the results.", "structure": {"cell": {"a": 7.437, "c": 10.67}, "sites": [["Gd", "4e", 0.1875, 0.6875, 0.2615], ["Mo", "2a", 0, 0, 0], ["Mo", "4e", 0.2076, 0.7076, 0.6445], ["O", "4e", 0.1952, 0.6952, 0.4807], ["O", "4e", 0.3726, 0.8726, 0.6899], ["O", "8f", 0.0019, 0.2255, 0.7038], ["O", "8f", 0.0404, 0.8113, 0.0958]], "relaxed_in": "r²SCAN", "starting_structure": "a calculated one from the Materials Project"}, "ground_state": {"method": "r²SCAN", "program": "dft", "energy_above_hull_meV_per_atom": 10, "magnetic_order": "antiferromagnetic", "kind_of_order_is_decided_in_this_method": false}, "notes_on_the_results": {"notes": ["No barrier is given for interstitial O, since the search in the learned potential failed to reach the saddle of a hop that may decide the barrier. So DFT had no sound path to calculate. The search ran in the learned potential PET-OMat, in a supercell of 68 atoms that repeats every 10.5 Å, with the crystal's lattice held. The interstitial and its saddles were then relaxed again in a cell of 272 atoms (18.3 Å), whose energies are given. The potential has no notion of charge. In PET-OMat the perfect supercell is slightly unstable: relaxed from small random shifts, its atoms end up to 0.28 Å from their sites, and its energy falls by 0.5 meV per atom, or 0.03 eV in all. The hops are those of the distorted supercell, with one of each kind standing for the rest. The interstitial can rest in several forms. Form A is at (0.28, 0.01, 0.23), with 1 Mo at 1.96 Å and 1 O at 1.52 Å. Form B, which is 0.04 eV higher, is at (0.12, 0.00, 0.32), with 1 Mo at 2.04 Å and 1 O at 1.52 Å. Form C, which is 0.08 eV higher, is a pair of O atoms 1.80 Å apart that share one O3 site. Form D, which is 0.06 eV higher, is at (0.67, 0.30, 0.05), with 1 Mo at 1.97 Å and 1 O at 1.52 Å. Form E, which is 0.10 eV higher, is a pair of O atoms 1.57 Å apart that share one O1 site. Form F, which is 0.19 eV higher, is at (0.19, 0.14, 0.52), with 1 Mo at 2.03 Å and 1 O at 1.52 Å. Form H, which is 0.18 eV higher, is at (0.22, 0.00, 0.45), with 1 Mo at 1.93 Å and 1 O at 1.50 Å. Form G is 0.13 eV higher. Energies are counted from the interstitial's lowest form. The interstitial's lowest hops are one from form E to form F, in which 2 atoms move together, by 1.07 and 0.91 Å, with its saddle at 0.19 eV; one from form F to form F, in which 2 atoms move together, by 0.94 and 0.94 Å, at 0.19 eV; one from form E to form E, in which 2 atoms move together, by 1.03 and 1.03 Å, at 0.20 eV; one from form E to form H, in which 2 atoms move together, by 3.14 and 0.91 Å, at 0.59 eV (0.87 in the smaller cell); one from form E to form E, in which 3 atoms move, but not in step, by 2.80, 0.91 and 0.91 Å, at 0.60 eV (0.88 in the smaller cell). Of 80 candidate hops, 32 were followed to a saddle, and 6 of those proved to be several hops in a row. As the potential relaxes them, without DFT, the hops that it followed to a saddle cross the crystal in the ab plane at 0.71 eV, which fails a check and may be far off. That figure doesn't count as a value. Halfway along, and roughly relaxed by the potential in the smaller cell, 4 hops whose saddles weren't reached lie at 0.07 eV, 0.20 eV, 0.25 eV and 0.32 eV. The search broke down there, so that is no result. 2 of their bands had their highest images at 0.80 eV and 4.83 eV when given up, which is no result either. Every barrier, place, length and energy here, but the perfect crystal's, comes from structures that the learned potential relaxed and DFT didn't. Fixed settings of the search for hops, unless a run says otherwise: BFGS relaxes the defect's forms to 0.015 eV/Å or for 150 steps, whichever comes first. Each hop is first relaxed halfway along, in up to 5 of the roomiest ways past the atoms in between. Only hops that may bear on a barrier, and a few more, get a band, by one of those ways. Another way gets one only if its middle lies below that band's top, so a lower way can be missed. A band starts with 5 to 9 images between its ends, and has springs of 1 eV/Å² and the improved tangent. FIRE moves it to 0.3 eV/Å or for 25 steps, and then, with its top image climbing and looser limits for the others, to 0.04 eV/Å or for 80 steps. A band that passes a resting place is split there. A top image that hasn't settled is then moved on its own, by BFGS. A hop is given up if its ends relax to other places, if over 0.12 eV/Å is left on its top image, or if an atom jumps over 2.2 Å between images. In a larger cell BFGS relaxes each form and saddle to 0.01 eV/Å or for 110 steps, with a saddle kept from moving along its band. Any band still running 120 minutes into the search is stopped, and so is any relaxation at 180 minutes. Within one search, any second potential only recalculates the energies, with no atom moved, and its figures aren't given here.", "The remaining notes are on the crystal's structure and ground state.", "The crystal lies 10 meV per atom above another structure of this formula, a measured one (COD 4002087) in space group C2/c.", "The magnetic order is undecided, since the lowest states are too close to rank with confidence."]}, "run_times": {"this_calculation": ["The learned potential PET-OMat, relaxations and nudged elastic bands for an interstitial's hops, then single points of the smaller cell in MACE-MPA-0 (69 atoms, at least 32 paths, minima and saddles relaxed again with 273 atoms): 2.1 h on 16 vCPUs (AMD EPYC)."]}}